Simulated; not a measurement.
{"formula": "PtAu14In", "space_group": "Amm2", "property": "Bader charges", "method": {"name": "r²SCAN, with Bader's analysis of the density", "program": "our DFT code", "known_error": "In our tests on over 100 crystals, our DFT code's and VASP's mean charges of an element differed by 0.01 e in the median, and by about 0.3 e at most, in perchlorates, where our DFT code's match a calculation with all the electrons."}, "notes": ["Sites are numbered by element in the order of the structure's list, and are given only where an element's atoms differ by 0.05 e or more.", "A Bader charge is not an oxidation state: in a salt it's usually smaller, and in an alloy it also counts how the atoms share the space.", "Our own script averages the atoms' charges, and gives any maximum of the density on a bond between two like atoms of a non-metal or metalloid to those atoms.", "Electrons between the atoms, as in an electride, count as an atom's unless the density has a maximum there.", "The values leave out spin–orbit coupling."], "values": {"mean_charges_e": {"Pt": -0.29, "Au": -0.05, "In": 0.99}, "charges_of_unlike_sites_e": {"Au1": -0.02, "Au2": -0.01, "Au3": 0.0, "Au4": -0.05, "Au5": -0.14, "Au6": 0.0, "Au7": -0.07}, "mean_basin_volumes_Å3": {"Pt": 18.4, "Au": 17.7, "In": 14.6}}, "structure": {"cell": {"a": 9.699, "b": 5.744, "c": 10.085}, "sites": [["Pt", "2a", 0, 0, 0], ["Au", "2b", 0.5, 0, 0.1641], ["Au", "2b", 0.5, 0, 0.6638], ["Au", "4c", 0.2491, 0, 0.8316], ["Au", "4c", 0.2528, 0, 0.3307], ["Au", "4d", 0, 0.2486, 0.2501], ["Au", "4e", 0.5, 0.2502, 0.4145], ["Au", "8f", 0.249, 0.2493, 0.0807], ["In", "2a", 0, 0, 0.4989]], "relaxed_in": "r²SCAN", "starting_structure": "a calculated one from the Alexandria database"}, "ground_state": {"method": "r²SCAN", "program": "our DFT code", "energy_above_hull_meV_per_atom": 32, "magnetic_order": "none"}, "run_times": {"this_property": ["Our DFT code, r²SCAN single point with Bader charges (16 atoms, 768 k-points): 2.0 min on 16 vCPUs (Intel Xeon)."]}}